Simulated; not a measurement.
{"formula": "KCrVCl6", "space_group": "P-31c", "property": "orbital make-up of the electronic states", "method": {"name": "r²SCAN+U+rVV10 (U = 1 eV on Cr and 1 eV on V), with Löwdin's projections of the states", "program": "our DFT code", "known_error": "In our tests on eleven compounds of Cr to Ni, VASP's U, which acts on other orbitals than our DFT code's, gave the d states 1 to 9 points more of the valence edge, in one made the lowest empty state another band's, and moved the d states' centre up by up to 0.4 eV and the anion's p down by up to 0.6 in the five where those were compared, while another choice of orbitals often changes a share by 10 to 60% of itself."}, "notes": ["Our DFT code projects the states on free atoms' orbitals, made orthogonal by Löwdin's method, and our own script averages over energy, so counts and shares are approximate.", "A shell's centre is the mean energy of the middle 80% of its filled states, over all its element's atoms, and its marks are the means around their 10% and 90% points. Its count includes its share of the bonds, so a formally empty shell has one too.", "Energies are from the valence-band top, and states are counted down to −17 eV. A shell may have gaps between its marks, so its centre is a mean and needn't be a level. Weight in a distant band can pull a mark far out, and the centre too.", "The U lowers the filled states of the shell that it acts on and raises the empty ones, so these figures depend on its size.", "The shares of the highest filled and the lowest empty state are means over any states that are degenerate with them. Those within 0.3 eV can differ, since a flatter band nearby can outweigh that state.", "The rest of the states lies in shells that aren't named, such as most elements' outer s, or in no orbital, as between the atoms. Most metals' empty p shells aren't projected on, so their neighbours' counts and shares take in part of that weight.", "The remaining notes are on the crystal's structure and ground state.", "In our tests on five chlorides and bromides, the gap in r²SCAN with a U was up to 1.5 eV too narrow.", "r²SCAN+U+rVV10 can choose the wrong magnetic order, or give one to a crystal that really has none."], "caution": "The crystal's structure or ground state is in some doubt; see the notes after the results.", "values": {"filled_shells": {"K 3p": {"electrons_per_atom": 6.0, "centre_eV": -13.26, "lower_mark_eV": -13.3, "upper_mark_eV": -13.2}, "Cr 3d": {"electrons_per_atom": 4.4, "centre_eV": -3.71, "lower_mark_eV": -6.3, "upper_mark_eV": -2.1}, "V 3d": {"electrons_per_atom": 3.6, "centre_eV": -0.89, "lower_mark_eV": -4.4, "upper_mark_eV": 0.0}, "Cl 3p": {"electrons_per_atom": 5.5, "centre_eV": -3.68, "lower_mark_eV": -5.1, "upper_mark_eV": -2.4}}, "shares_within_0.3_eV_of_the_valence_band_top_percent": {"V 3d": 84, "Cl 3p": 12, "Cr 3d": 2, "the rest": 1}, "shares_within_0.3_eV_of_the_conduction_band_bottom_percent": {"Cr 3d": 59, "Cl 3p": 32, "V 3d": 3, "the rest": 6}, "shares_of_the_highest_filled_state_percent": {"V 3d": 80, "Cl 3p": 16, "Cr 3d": 3, "the rest": 1}, "shares_of_the_lowest_empty_state_percent": {"Cr 3d": 61, "Cl 3p": 30, "V 3d": 2, "the rest": 7}, "other_spins_edge_below_the_valence_band_top_eV": 2.3, "other_spins_edge_above_the_conduction_band_bottom_eV": 1.39, "top_and_bottom_have_opposite_spins": false}, "structure": {"cell": {"a": 6.268, "c": 13.672}, "sites": [["K", "2b", 0, 0, 0], ["Cr", "2c", "1/3", "2/3", 0.25], ["V", "2d", "2/3", "1/3", 0.25], ["Cl", "12i", 0.0134, 0.3699, 0.1504]], "relaxed_in": "r²SCAN+U+rVV10 (U = 1 eV on Cr and 1 eV on V)", "starting_structure": "a calculated one from the Alexandria database"}, "ground_state": {"method": "r²SCAN+U+rVV10", "program": "our DFT code", "energy_above_hull_meV_per_atom": 12, "magnetic_order": "ferromagnetic", "kind_of_order_is_decided_in_this_method": false}, "notes_on_the_results": {"notes": ["The highest energy at which K 3p holds most of the states is −13.20 eV, and the next band begins 7.35 eV above that.", "The remaining notes are on the crystal's structure and ground state.", "The magnetic order is undecided, since the lowest states are too close to rank with confidence."]}, "run_times": {"this_property": ["Our DFT code, r²SCAN+U+rVV10 single point with density of states (18 atoms, 75 k-points, 400-point k-mesh for the density of states, spin-polarised): 81 s on 16 vCPUs (Intel Xeon)."]}}